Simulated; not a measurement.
{"formula": "SrMg3Al2", "space_group": "C2/m", "property": "orbital make-up of the electronic states", "method": {"name": "r²SCAN, with Löwdin's projections of the states", "program": "our DFT code", "known_error": "In our tests on 61 crystals, our DFT code and VASP agreed within 0.05 eV on a centre and 1 point on a share nine times in ten, but another choice of orbitals often changes a share by 10 to 60% of itself, and typically moves a centre by 0.1 eV, or by 0.3 for an early metal's d and 0.7 for a metal's p."}, "notes": ["Our DFT code projects the states on free atoms' orbitals, made orthogonal by Löwdin's method, and our own script averages over energy, so counts and shares are approximate.", "A shell's centre is the mean energy of the middle 80% of its filled states, over all its element's atoms, and its marks are the means around their 10% and 90% points. Its count includes its share of the bonds, so a formally empty shell has one too.", "Energies are from the Fermi level, and states are counted down to −17 eV. A shell may have gaps between its marks, so its centre is a mean and needn't be a level. Weight in a distant band can pull a mark far out, and the centre too.", "Densities of states are of both spins, and are converged to about 5%, except beside narrow peaks and in dips. Those at the Fermi level are averaged over about 0.1 eV, so beside a steep edge they take in its tail.", "The rest of the states lies in shells that aren't named, such as most elements' outer s, or in no orbital, as between the atoms. Most metals' empty p shells aren't projected on, so their neighbours' counts and shares take in part of that weight.", "The empty d shell of Sr is projected on for the shares, and not for the counts.", "The d shell of Sr is wide enough to take in part of the neighbours' states, so its weight at the Fermi level can be too high."], "values": {"filled_shells": {"Al 3p": {"electrons_per_atom": 3.4, "centre_eV": -1.68, "lower_mark_eV": -4.0, "upper_mark_eV": -0.3}}, "states_at_the_fermi_level_per_eV_per_atom": 0.38, "mean_states_per_eV_per_atom_in_ranges_from_the_fermi_level": {"−1.5 to 0 eV": 0.53, "−0.3 to 0 eV": 0.48, "0 to 0.3 eV": 0.32, "0 to 1.5 eV": 0.35}, "shares_at_the_fermi_level_percent": {"Al 3p": 61, "Sr 4d": 19, "the rest": 20}, "states_at_the_fermi_level_per_eV_per_atom_of_its_element": {"Sr 4d": 0.43, "Al 3p": 0.69}}, "structure": {"cell": {"a": 16.724, "b": 4.631, "c": 8.763, "beta": 115.21}, "sites": [["Sr", "4i", 0.1506, 0, 0.0694], ["Mg", "4i", 0.0379, 0, 0.3634], ["Mg", "4i", 0.3177, 0, 0.5462], ["Mg", "4i", 0.4049, 0, 0.3113], ["Al", "4i", 0.1901, 0, 0.689], ["Al", "4i", 0.4795, 0, 0.8432]], "relaxed_in": "r²SCAN", "starting_structure": "a calculated one from the Alexandria database"}, "ground_state": {"method": "r²SCAN", "program": "our DFT code", "energy_above_hull_meV_per_atom": 48, "magnetic_order": "none"}, "notes_on_the_results": {"notes": ["Within 1.5 eV of the Fermi level the density of states, per eV and atom and averaged over about 0.1 eV, is highest (0.66) at −0.50 eV. It stays above half of that from −2.28 to +0.13 eV, which reaches beyond those 1.5 eV. Within 1.5 eV of the Fermi level it is lowest (0.27) at +0.60 eV."]}, "run_times": {"this_property": ["Our DFT code, r²SCAN single point with density of states, 2 runs (12 atoms, 320 k-points, 2,025-point k-mesh for the density of states): 59 to 60 s each on 16 vCPUs (AMD EPYC).", "Of these, the runs added for the analysis of the shells (methods run: r²SCAN) used 16 vCPU-minutes.", "Of these, the runs added for the analysis of the Fermi level (methods run: r²SCAN) used 16 vCPU-minutes.", "A calculation may also rest on runs that weren't added for it."]}}